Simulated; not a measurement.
{"formula": "Li2BaIrCl8", "space_group": "P-1", "property": "relaxed structure and formation energy", "method": {"name": "r²SCAN+rVV10", "program": "Our DFT code, and our DFT code for spin–orbit coupling, in r²SCAN's locally collinear form"}, "notes": ["The values with spin–orbit coupling rest on a further run, with no atom moved and the spins started along c. All the others leave it out. In our tests on six compounds, our DFT code and VASP differed by 0.01 eV per atom on average in the coupling's effect on the formation energy.", "The hull is built from a list of measured and predicted phases of these elements, in the same method. Most of those were relaxed by a learned potential and then loosely by DFT, which in a few left the potential's cell as it was.", "In our tests the cohesive energies of 22 transition metals missed by 0.4 eV per atom on average, and a compound carries its elements' errors in proportion.", "A label such as Cl1 counts that element's sites, in the structure's order.", "The formation energy is relative to bcc Li, bcc Ba, fcc Ir and Cl₂ molecules.", "Our list of phases has no other structure of this formula, so none was compared.", "Its gap is called direct or indirect in the zone of the magnetic cell, which is twice as large as the crystal's primitive cell and folds its bands.", "Without a U, the gap in r²SCAN+rVV10 of a compound with moments on an open d shell can be several times too narrow.", "The magnetic orders were compared without spin–orbit coupling, which is strong on Ir, and can change which is lowest.", "r²SCAN+rVV10 can choose the wrong magnetic order, or give one to a crystal that really has none."], "structure": {"cell": {"a": 5.909, "b": 6.476, "c": 7.978, "alpha": 71.88, "beta": 83.89, "gamma": 86.16}, "sites": [["Li", "2i", 0.4765, 0.5192, 0.803], ["Ba", "1a", 0, 0, 0], ["Ir", "1g", 0, 0.5, 0.5], ["Cl", "2i", 0.0598, 0.5108, 0.7851], ["Cl", "2i", 0.1721, 0.8316, 0.3775], ["Cl", "2i", 0.3405, 0.3088, 0.4889], ["Cl", "2i", 0.4839, 0.7803, 0.9445]], "relaxed_in": "r²SCAN+rVV10", "before_relaxation": {"source": "a calculated one from the Alexandria database", "space_group": "P-1", "cell": {"a": 6.068, "b": 6.935, "c": 8.456, "alpha": 68.25, "beta": 84.72, "gamma": 84.88}, "sites": [["Li", "2i", 0.4775, 0.5299, 0.8102], ["Ba", "1a", 0, 0, 0], ["Ir", "1g", 0, 0.5, 0.5], ["Cl", "2i", 0.0862, 0.481, 0.774], ["Cl", "2i", 0.1567, 0.8229, 0.3767], ["Cl", "2i", 0.3372, 0.3269, 0.47], ["Cl", "2i", 0.4552, 0.7749, 0.9469]]}}, "values": {"formation_energy_eV_per_atom": -1.697, "energy_above_hull_meV_per_atom": 61, "cohesive_energy_eV_per_atom": 3.66, "band_gap_eV": 0.43, "gap_is_direct": false, "least_direct_gap_eV": 0.5, "density_g_per_cm3": 3.61, "volume_Å3_per_atom": 24.02, "magnetic_order": "antiferromagnetic", "kind_of_order_is_decided_in_this_method": true, "net_moment_μB_per_formula_unit": 0.0, "formation_energy_with_spin_orbit_eV_per_atom": -1.708, "band_gap_with_spin_orbit_eV": 0.47, "dimensions_of_bonding": 3, "is_polar": false, "nearest_neighbours_Å": {"Ir–Cl": 2.3, "Li–Cl": 2.31, "Ba–Cl": 3.12}, "neighbours": {"Li": "4 Cl at 2.31 to 2.49 Å [LiCl₄, with angles of 96 to 142°]", "Ba": "10 Cl (8 at 3.12 to 3.57 and 2 at 4.03 Å) [2 more Cl at 4.29 Å]", "Ir": "6 Cl (2 at 2.30, 2 at 2.32 and 2 at 2.36 Å) [IrCl₆ octahedron]", "Cl1": "1 Ir at 2.36 Å, 1 Li at 2.49 Å and 2 Ba at 3.24 and 4.03 Å", "Cl2": "1 Ir at 2.32 Å and 1 Ba at 3.12 Å", "Cl3": "1 Ir at 2.30 Å and 1 Li at 2.42 Å", "Cl4": "2 Li at 2.31 and 2.34 Å (84° apart) and 2 Ba at 3.16 and 3.57 Å"}, "shortest_distances_of_other_pairs_Å": {"Li–Li": 3.12, "Li–Ir": 3.74}, "lowest_mixture_of_other_formulas": [{"formula": "BaIrCl6", "space_group": "C2/c", "share_of_atoms": 0.667, "formation_energy_eV_per_atom": -1.574, "structure_is_from": "Alexandria"}, {"formula": "LiCl", "space_group": "Fm-3m", "share_of_atoms": 0.333, "formation_energy_eV_per_atom": -2.126, "structure_is_from": "the Materials Project"}], "energy_above_that_mixture_meV_per_atom": 61}, "notes_on_the_results": {"notes": ["DFT reaches this structure both by itself and after a learned potential has taken the relaxation's first steps. No distortion of lower symmetry was looked for, except any that an order of spins or orbitals brings, so the crystal may be unstable against one.", "Through its 4 Cl, Li shares edges with 1 Li and 2 Ba, and corners with 2 Ba and 2 Ir. Through its 10 Cl, Ba shares edges with 4 Li, 4 Ba and 2 Ir, and corners with 4 Li and 2 Ir. Through its 6 Cl, Ir shares edges with 2 Ba, and corners with 4 Li and 2 Ba.", "Spin–orbit coupling takes its largest spin moment from 0.47 to 0.21 μB.", "The two runs' gaps are 0.49 eV with the coupling and 0.45 eV without it, and the gap that is given adds that change to the ground state's own. The spins' common axis was held where it started, and another may be lower in energy.", "With spin–orbit coupling, Ir's spin density can point many ways within each atom, and r²SCAN has no unique form for that. The run with it takes the locally collinear form, which follows the spin's direction at each point. The gap and Ir's spin can depend strongly on that choice, and on the code. The projected form, which is our DFT code's default and takes only the spin along one axis, tends to give narrower gaps, and the multicollinear form wider ones. None is known to be the most accurate. We haven't tested this form's energies or densities of states against another code."], "on_the_method": {"known_error": "On compounds with a large volume per atom in our tests, it missed measured formation enthalpies by 0.06 eV per atom and volumes by 1.7% on average. Its competing phases and elements may have used any of our builds. Put on one zero, their energies agreed within 0.13 meV per atom in nine of ten, but about one magnetic run in fifty ended in another state."}}, "run_times": {"relaxation_and_ground_state": ["The learned potential PET-MAD, first guess at the structure, which DFT may not use (12 atoms): 13 s on 4 vCPUs (Intel Xeon).", "Our DFT code, r²SCAN+rVV10 single point, 24 runs: from 8 s (12 atoms, 72 k-points, light settings) to 42 s (24 atoms, 36 k-points, spin-polarised, light settings) on 16 vCPUs, summing to 7.0 min.", "Our DFT code, r²SCAN+rVV10 relaxation, 4 runs (spin-polarised): from 9 s (12 atoms, 36 k-points, 2 steps) to 43 s (24 atoms, 40 k-points, 5 steps) on 16 vCPUs (Intel Xeon), summing to 97 s.", "Our DFT code, r²SCAN+rVV10 single point with band energies, 2 runs (24 atoms, 72 k-points, spin-polarised): 55 s (bands at 53 k-points) and 80 s (bands at 139 k-points) on 16 vCPUs (Intel Xeon).", "Our DFT code, r²SCAN+rVV10 single point with band energies (24 atoms, 24 k-points, bands at 12 k-points, spin-polarised): 76 s on 16 vCPUs (Intel Xeon).", "Our DFT code, r²SCAN+rVV10+SOC single point with band energies (24 atoms, 24 k-points, bands at 12 k-points, with a search for the band edges over many further k-points): 2.0 min on 16 vCPUs (Intel Xeon).", "Together these used 3.8 vCPU-hours."]}}